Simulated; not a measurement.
{"formula": "Y3Sc7Ni4", "space_group": "C2/m", "property": "relaxed structure and formation energy", "method": {"name": "r²SCAN", "program": "dft", "known_error": "On alloys and other crystals with few anions or none in our tests, it missed measured formation enthalpies by 0.05 eV per atom and volumes by 1.5% on average. Its competing phases and elements may have used any of our builds. Put on one zero, their energies agreed within 0.13 meV per atom in nine of ten, but about one magnetic run in fifty ended in another state."}, "notes": ["A learned potential took the relaxation's first steps, and DFT finished it. No distortion of lower symmetry was looked for, except any that an order of spins or orbitals brings, so the crystal may be unstable against one.", "The hull is built from a list of measured and predicted phases of these elements, in the same method. Most of those were relaxed by a learned potential and then loosely by DFT, which in a few left the potential's cell as it was.", "In our tests the cohesive energies of 22 transition metals missed by 0.4 eV per atom on average, and a compound carries its elements' errors in proportion.", "The states at the Fermi level are averaged over about 0.1 eV.", "A label such as Y1 counts that element's sites, in the structure's order.", "The formation energy is relative to hcp Y (ferromagnetic in r²SCAN, unlike the real metal; the moments lower that metal by about 40 meV per Y atom), hcp Sc (ferromagnetic in r²SCAN, unlike the real metal; the moments lower that metal by about 40 meV per Sc atom) and ferromagnetic fcc Ni.", "Our list of phases has no other structure of this formula, so none was compared."], "values": {"formation_energy_eV_per_atom": -0.194, "energy_above_hull_meV_per_atom": 89, "cohesive_energy_eV_per_atom": 4.42, "band_gap_eV": 0.0, "states_at_fermi_level_per_eV_per_atom": 0.74, "unenhanced_sommerfeld_coefficient_mJ_per_K2_per_mol_of_atoms": 1.75, "density_g_per_cm3": 4.5, "volume_Å3_per_atom": 21.53, "magnetic_order": "none", "dimensions_of_bonding": 3, "is_polar": false, "nearest_neighbours_Å": {"Sc–Ni": 2.52, "Y–Ni": 3.0}, "neighbours": {"Y1": "4 Ni at 3.03 Å, 10 Sc (4 at 3.59, 2 at 3.61 and 4 at 3.65 Å) and 2 Y at 3.62 Å", "Y2": "4 Ni (2 at 3.00 and 2 at 3.09 Å), 8 Sc at 3.25 to 3.61 Å and 2 Y at 3.62 Å", "Sc1": "2 Ni at 2.99 Å, 8 Sc (4 at 3.10, 2 at 3.62 and 2 at 3.77 Å) and 4 Y at 3.28 Å", "Sc2": "2 Ni at 2.52 Å (92° apart), 7 Sc at 3.10 to 3.77 Å and 4 Y (1 at 3.25, 2 at 3.49 and 1 at 3.61 Å) [1 more Ni at 3.69 Å]", "Sc3": "4 Ni (1 at 2.60, 2 at 2.65 and 1 at 2.76 Å), 5 Sc (1 at 3.05, 2 at 3.30 and 2 at 3.62 Å) and 4 Y (2 at 3.30 and 2 at 3.65 Å)", "Sc4": "3 Ni (2 at 2.57 and 1 at 3.17 Å, the nearest two 90° apart), 7 Sc (1 at 3.05, 4 at 3.10 and 2 at 3.62 Å) and 3 Y (2 at 3.59 and 1 at 3.61 Å)", "Ni1": "6 Sc at 2.57 to 2.99 Å and 2 Y at 3.00 Å", "Ni2": "4 Sc (2 at 2.52, 1 at 2.60 and 1 at 3.17 Å) and 4 Y (2 at 3.03 and 2 at 3.09 Å)"}, "shortest_distances_of_other_pairs_Å": {"Ni–Ni": 3.62}, "lowest_mixture_of_other_formulas": [{"formula": "Sc2Ni", "space_group": "Pnma", "share_of_atoms": 0.643, "formation_energy_eV_per_atom": -0.337, "structure_is_by_analogy": true}, {"formula": "Y", "share_of_atoms": 0.214}, {"formula": "ScNi", "space_group": "Pm-3m", "share_of_atoms": 0.143, "formation_energy_eV_per_atom": -0.466, "structure_is_from": "the Materials Project"}], "energy_above_that_mixture_meV_per_atom": 89}, "structure": {"cell": {"a": 18.076, "b": 3.617, "c": 11.244, "beta": 124.9}, "sites": [["Y", "2a", 0, 0, 0], ["Y", "4i", 0.3151, 0, 0.3254], ["Sc", "2c", 0, 0, 0.5], ["Sc", "4i", 0.1609, 0, 0.3889], ["Sc", "4i", 0.3145, 0, 0.9705], ["Sc", "4i", 0.4931, 0, 0.2696], ["Ni", "4i", 0.1288, 0, 0.8227], ["Ni", "4i", 0.3493, 0, 0.776]], "relaxed_in": "r²SCAN", "before_relaxation": {"source": "a calculated one from the Alexandria database", "space_group": "C2/m", "cell": {"a": 18.164, "b": 3.615, "c": 11.28, "beta": 125.06}, "sites": [["Y", "2a", 0, 0, 0], ["Y", "4i", 0.316, 0, 0.3265], ["Sc", "2c", 0, 0, 0.5], ["Sc", "4i", 0.1628, 0, 0.3932], ["Sc", "4i", 0.3145, 0, 0.9706], ["Sc", "4i", 0.4951, 0, 0.2701], ["Ni", "4i", 0.1284, 0, 0.821], ["Ni", "4i", 0.349, 0, 0.7758]]}}, "notes_on_the_results": {"notes": ["No lower state came from starting with parallel spins."]}, "run_times": {"relaxation_and_ground_state": ["The learned potential PET-OMat, first guess at the structure, which DFT may not use (14 atoms): 7 s on 4 vCPUs (AMD EPYC).", "r²SCAN single point, 2 runs (14 atoms): 32 s (120 k-points, light settings) and 99 s (40 k-points, spin-polarised) on 4 vCPUs (Intel Xeon).", "r²SCAN single point, 3 runs (14 atoms): from 17 s (375 k-points) to 24 s (120 k-points, spin-polarised, light settings) on 16 vCPUs, summing to 60 s.", "r²SCAN relaxation (14 atoms, 144 k-points, 6 steps): 39 s on 16 vCPUs (Intel Xeon).", "r²SCAN single point with band energies (14 atoms, 192 k-points, bands at 225 k-points): 15 s on 16 vCPUs (AMD EPYC).", "Together these used 40 vCPU-minutes."]}}